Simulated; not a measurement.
{"formula": "CaMg(AsO4)F", "space_group": "C2/c", "property": "point defect", "of": {"defect": "Ca vacancy"}, "method": {"name": "HSE06 supercell at one k-point, with the atoms held where r²SCAN left them after a search in PBEsol, and corrected for its size", "program": "VASP 6.6.1, with our DFT code for the band gap and the permittivities, and pydefect 0.10.1 for the correction", "known_error": "This sort of defect wasn't checked systematically, but donors' levels deeper than 0.1 eV were 0.3 eV from measured ones on average, and anion vacancies' 0.5 eV; it binds localised holes less deeply than our study in r²SCAN, by up to 2 eV in the widest gaps."}, "notes": ["Charges from +4 to −2 were calculated, in a supercell of 80 atoms whose images lie 10.0 Å apart. There, at one mean-value k-point, away from Γ, VASP relaxed 60 defect structures with PBEsol, and then, with r²SCAN, the best at each charge that the defect held. A relaxation stops, often at its first step in the second functional, once it is predicted to gain under 4 meV more in the first or 8 meV in the second, and that gain is counted. One that runs out of steps may have up to 50 meV left. The size correction (after Kumagai and Oba) uses a static permittivity of 7.9 to 15.1 by axis.", "At a charge of 0 or above, the vacancy's holes can bond the anions around it in many ways. So further starting structures brought those anions together, or moved one towards the empty site. The most promising new structures, if any, were also relaxed in r²SCAN, and count where it finds them clearly lower. A still lower one isn't ruled out.", "Only the nearest neighbours are listed, so longer bonds may be left out.", "The remaining notes are on the crystal's structure and ground state.", "The gap in r²SCAN is typically 20 to 30% too narrow, by our tests."], "caution": "Some of these results are doubtful; see the notes after them.", "values": {"host_band_gap_eV": 6.32, "stable_charges": [3, 1, -2], "further_charges_may_be_stable": true, "transition_levels": [{"charges": "+3/+1", "above_valence_band_eV": 0.82, "below_conduction_band_eV": 5.5}, {"charges": "+1/-2", "above_valence_band_eV": 1.49, "below_conduction_band_eV": 4.82}]}, "structure": {"cell": {"a": 6.698, "b": 8.944, "c": 7.066, "beta": 113.42}, "sites": [["Ca", "4e", 0, 0.3322, 0.25], ["Mg", "4a", 0, 0, 0], ["As", "4e", 0, 0.6787, 0.25], ["O", "8f", 0.1133, 0.2152, 0.6203], ["O", "8f", 0.179, 0.438, 0.9231], ["F", "4e", 0, 0.0818, 0.25]], "relaxed_in": "r²SCAN", "starting_structure": "a calculated one from the Materials Project"}, "ground_state": {"method": "r²SCAN", "program": "our DFT code", "energy_above_hull_meV_per_atom": 0, "magnetic_order": "none"}, "notes_on_the_results": {"notes": ["VASP then ran HSE06 on seven of the defect's structures and on the perfect cell, with the atoms held. Those are the states that were stable in r²SCAN or might become so, and the hybrid hasn't tested any other charge. The valence-band top is the perfect cell's highest level, moved by r²SCAN's step from its k-point to the true top, and the gap of 6.3 eV is HSE06's by our DFT code.", "As the Fermi level rises through the gap, the defect's charge goes from +3 to +1, then −2. (+3/+1) lies 0.82 eV above the valence-band top and 5.50 eV below the conduction-band bottom. It takes more than one electron at once (negative U), and there the charge +2 lies 0.37 eV higher. (+1/−2) lies 1.49 eV above the valence-band top and 4.82 eV below the conduction-band bottom. It takes more than one electron at once (negative U), and there the charge 0 lies 0.44 eV higher and −1 lies 0.08 eV higher.", "Counting from the valence-band top, the study from r²SCAN's energies, in the same gap, has (+3/−1) unsettled at 0.94 eV; (−1/−2) at 2.33 eV. That study's energy at a charge of −1 isn't plain r²SCAN's, whose self-interaction tends to spread a carrier. The trapped hole's energy is taken from its orbital, as calculated in the same structure without that carrier. Not all of that study's levels are settled.", "At a charge of −2, its nearest F (at first 2.24 Å away) moves by under 0.05 Å on average, and its 6 nearest O (at first 2.42 to 2.63 Å away) move about 0.2 Å outwards. At a charge of +1, with one unpaired electron and 77% of the atoms' spin on one O, one O atom nearby moves 1.5 Å towards the site, and then has 1 O at 1.33 Å. At a charge of +3, with one unpaired electron and 75% of the atoms' spin on two O, one O atom nearby moves 2.3 Å, into the empty site, and then has 1 O at 1.19 Å, while one other O atom moves 2.1 Å.", "At a charge of +2, HSE06 leaves a force of 2.7 eV/Å, net of any in the perfect cell, on an atom of a localised state that misses being stable by 0.37 eV, so that state might gain up to some tenths of an eV by relaxing. With self-interaction taken out, the study in r²SCAN traps a hole 2.33 eV from the valence-band top, at a charge of −1. Methods can differ by half an eV or more on such a carrier, even on one structure.", "In the study in r²SCAN, the last hole at a charge of +3 is bound hardly more deeply, if at all, than one that traps itself in the perfect crystal, which gains 1.13 eV with its self-interaction avoided. So it may belong or pass to the host, and that charge may not be stable. HSE06 often makes so wide a gap too narrow, by a few tenths of an eV or, in the widest, by over 2 eV, so levels may lie further from one edge or both than is given, and one just inside the true gap may be missed.", "The remaining notes are on the crystal's structure and ground state.", "The crystal's relaxation began in space group Cc with 16 atoms in the primitive cell, and ended within 0.03 Å of the higher symmetry of space group C2/c."]}, "run_times": {"this_property": ["Our DFT code, r²SCAN single point (16 atoms, 48 k-points): 9 s on 4 vCPUs (AMD EPYC).", "Our DFT code, HSE06 single point (16 atoms, 30 k-points): 26 s on 16 vCPUs (AMD EPYC).", "Our DFT code, r²SCAN single point with band energies (16 atoms, 120 k-points, bands at 4 k-points): 17 s on 4 vCPUs (AMD EPYC).", "Our DFT code, r²SCAN DFPT Γ-point phonons, permittivity and Born charges with their ground state (16 atoms, 48 k-points, further k-points of its own for the field's response): 34 s on 16 vCPUs (AMD EPYC).", "pydefect, finite-size charge corrections, 69 runs: 2 to 7 s each on 4 vCPUs (AMD EPYC), summing to 3.2 min.", "Its runs, timed or not, include those on the perfect crystal, and the semilocal search for the defect's structures."]}}